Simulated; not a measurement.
{"formula": "V6C5", "space_group": "C2/m", "property": "relaxed structure and formation energy", "method": {"name": "r²SCAN", "program": "dft", "known_error": "On alloys and other crystals with few anions or none in our tests, it missed measured formation enthalpies by 0.05 eV per atom and volumes by 1.5% on average. Its competing phases and elements may have used one too. Put on one zero, their energies agreed within 0.13 meV per atom in nine of ten, but about one magnetic run in fifty ended in another state."}, "notes": ["A learned potential took the relaxation's first steps, and DFT finished it. No distortion of lower symmetry was looked for, except any that an order of spins or orbitals brings, so the crystal may be unstable against one.", "The hull is built from a list of measured and predicted phases of these elements, in the same method. Most of those were relaxed by a learned potential and then loosely by DFT, which in a few left the potential's cell as it was.", "In our tests the cohesive energies of 22 transition metals missed by 0.4 eV per atom on average, and a compound carries its elements' errors in proportion.", "The states at the Fermi level are averaged over about 0.1 eV.", "A label such as V1 counts that element's sites, in the structure's order.", "The formation energy is relative to bcc V and graphite."], "structure": {"cell": {"a": 5.09, "b": 8.78, "c": 5.067, "beta": 109.67}, "sites": [["V", "4i", 0.2311, 0, 0.7695], ["V", "8j", 0.2345, 0.1805, 0.2446], ["C", "2a", 0, 0, 0], ["C", "4g", 0, 0.336, 0], ["C", "4h", 0, 0.1662, 0.5]], "relaxed_in": "r²SCAN", "before_relaxation": {"source": "a calculated one from the Alexandria database", "space_group": "C2/m", "cell": {"a": 5.114, "b": 8.82, "c": 5.09, "beta": 109.67}, "sites": [["V", "4i", 0.2313, 0, 0.7689], ["V", "8j", 0.2347, 0.1803, 0.2443], ["C", "2a", 0, 0, 0], ["C", "4g", 0, 0.3365, 0], ["C", "4h", 0, 0.1664, 0.5]]}}, "values": {"formation_energy_eV_per_atom": -0.659, "energy_above_hull_meV_per_atom": 0, "cohesive_energy_eV_per_atom": 6.67, "band_gap_eV": 0.0, "states_at_fermi_level_per_eV_per_atom": 0.56, "unenhanced_sommerfeld_coefficient_mJ_per_K2_per_mol_of_atoms": 1.33, "density_g_per_cm3": 5.7, "volume_Å3_per_atom": 9.69, "magnetic_order": "none", "dimensions_of_bonding": 3, "is_polar": false, "nearest_neighbours_Å": {"V–C": 1.92}, "neighbours": {"V1": "5 C (1 at 1.92, 2 at 2.06 and 2 at 2.07 Å) and 12 V at 2.81 to 3.17 Å", "V2": "5 C at 1.96 to 2.12 Å and 12 V at 2.80 to 3.17 Å", "C1": "6 V (2 at 1.92 and 4 at 2.12 Å)", "C2": "6 V (2 at 1.96, 2 at 2.06 and 2 at 2.12 Å)", "C3": "6 V (2 at 2.03, 2 at 2.04 and 2 at 2.07 Å)"}, "lowest_mixture_of_other_formulas": [{"formula": "V8C7", "space_group": "P4_332", "share_of_atoms": 0.909, "formation_energy_eV_per_atom": -0.644, "structure_is_from": "the Materials Project"}, {"formula": "V2C", "space_group": "Pbcn", "share_of_atoms": 0.091, "formation_energy_eV_per_atom": -0.563, "structure_is_from": "the Materials Project"}], "energy_above_that_mixture_meV_per_atom": -23}, "measured": ["Measured on V6C5 (phase not stated): band gap 0 eV (metallic, no gap).", "Measured on V6C5 (P3112): volume 9.79 Å³/atom (diffraction)."], "notes_on_the_results": {"notes": ["Another structure of this formula, a measured one (COD 1540819) in space group P3_112, lies 3 meV per atom below the crystal, which counts as a tie, and has nearly the same volume.", "The relaxed crystal is itself among the listed phases, one built by analogy with a form of Nb₆C₅.", "No lower state came from starting with parallel or opposed spins."]}, "run_times": {"relaxation_and_ground_state": ["The learned potential PET-OMat, first guess at the structure, which DFT may not use (11 atoms): 10 s on 4 vCPUs (Intel Xeon).", "r²SCAN single point, 2 runs (11 atoms): 11 s (288 k-points, light settings) and 15 s (100 k-points, spin-polarised) on 4 vCPUs (AMD EPYC).", "r²SCAN single point, 9 runs: from 6 s (11 atoms, 288 k-points, spin-polarised, light settings) to 12 s (22 atoms, 144 k-points, spin-polarised, light settings) on 16 vCPUs (AMD EPYC), summing to 75 s.", "r²SCAN relaxation (11 atoms, 360 k-points, 5 steps): 10 s on 16 vCPUs (AMD EPYC).", "r²SCAN single point with band energies (11 atoms, 8×8×8 k-mesh, bands at 631 k-points): 12 s on 16 vCPUs (AMD EPYC).", "Together these used 28 vCPU-minutes."]}}